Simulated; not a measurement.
{"formula": "Hf2AlC", "space_group": "R-3m", "property": "optical response and colour of a metal", "method": {"name": "r²SCAN", "program": "dft", "known_error": "In our tests on 21 metals, its reflectance near 633 nm missed the measured one by 4 percentage points in the median, but by 19 to 28 in copper, TiN and AuAl₂, and in an earlier test by 38 in VN."}, "notes": ["The spectrum is that of independent particles, without local fields or spin–orbit coupling. The free electrons' damping isn't calculated, but taken as 0.1 eV. The transitions between bands are smeared by 0.1 eV, and their lifetimes, which would smooth peaks and dips, are left out.", "A reflectance is a flat surface's at normal incidence, and the colour is that of its mirror reflection in daylight. They and ε are means over polarisations. The film is free-standing and has that mean ε, and the sunlight is AM1.5G. The sphere is far smaller than the wavelength, and a value for a range is a mean over photon energy. The dip is the lowest clear local minimum from 390 to 750 nm, and its place is only rough.", "The lowest plasmon is taken as the first energy at which ε₁ rises through zero with an ε₂ under 2, or under 5 if that zero is sharp. The strongest peak of energy loss can lie far higher. Over 8 eV ε₁ often grazes zero, so the plasmon can be many eV wide, and another zero could have counted. Its energy hasn't been tested against measurement."], "caution": "The crystal's structure or ground state is in some doubt; see the notes after the results.", "values": {"unscreened_plasma_energy_of_free_electrons_eV": 4.28, "least_unscreened_plasma_energy_over_polarisations_eV": 2.31, "polarisation_of_plasmon_and_onset": "across c", "lowest_plasmon_eV": 17.77, "interband_onset_eV": null, "reflectance_percent": {"450 nm": 47, "550 nm": 49, "633 nm": 49, "650 nm": 49}, "permittivity_at_633_nm": {"ε1": 5.9, "ε2": 19}, "dip_in_reflectance": {"wavelength_nm": 420, "reflectance_percent": 46}, "interband_ε2": {"0.5 eV": 22, "0.75 eV": 26, "1 eV": 24, "1.25 eV": 19, "1.5 eV": 16, "2 eV": 19, "3 eV": 15, "5 eV": 6.4}, "colour_CIELAB": {"L*": 75, "a*": 0, "b*": 2, "C*": 2}, "sunlight_absorbed_by_an_opaque_piece_percent": 48, "daylight_through_a_10_nm_film_percent": 25, "width_of_hyperbolic_range_eV": 0.0, "absorption_of_a_small_sphere_in_water_um2_per_um3": {"400 to 700 nm": 13, "700 to 1350 nm": 6.0}, "mean_interband_ε2_from_800_to_2500_nm": 22}, "structure": {"cell": {"a": 3.264, "c": 21.498}, "sites": [["Hf", "6c", 0, 0, 0.2248], ["Al", "3a", 0, 0, 0], ["C", "3b", 0, 0, 0.5]], "relaxed_in": "r²SCAN", "starting_structure": "a calculated one from the Alexandria database"}, "ground_state": {"method": "r²SCAN", "program": "dft", "energy_above_hull_meV_per_atom": 62, "magnetic_order": "none"}, "notes_on_the_results": {"notes": ["The free electrons' plasma energy is 4.28 eV (5.0 across c and 2.3 along c). The plasmon is given for light polarised across c, where the crystal conducts best. That polarisation's ε₁ first rises through zero at 1.47 eV, but with an ε₂ of 19 that is too damped to count as a plasmon. The lowest zero that is sharp, or has little loss, is the plasmon at 17.77 eV.", "Up to 8 eV, the mean ε₂ of the transitions between bands has local peaks of 26 at 0.8 eV and 19 at 2.0 eV. For light polarised across c, the ε₂ of the transitions between bands is already over 1 at 0.3 eV, the lowest energy that is looked at, so no onset is given. A clear window, in which it stays under 1 just above the plasmon, is looked for only where the plasmon lies under 5 eV.", "At 633 nm, depending on the polarisation, it reflects 47% across c and 53% along c, a contrast of 7 points by the unrounded values.", "Between 0.5 and 5 eV, a small sphere of it in water absorbs with its most prominent peak at 4.81 eV, where its cross-section for each volume is 76 μm² per μm³ and ε is −2.2 + 5.4i for the polarisation that absorbs most. The sphere's plasmon needs ε₁ near −3.5 and a small ε₂.", "From 6.21 eV to 7.36 eV, ε₁ is negative for one polarisation and positive for another, and that is the widest of several such stretches. But to count as hyperbolic it has to be larger in size than ε₂ in both, and no such range is 0.05 eV wide. Within that stretch it comes nearest at 6.34 eV, where ε is −0.74 + 4.9i across c and 0.83 + 5.4i along c.", "The remaining notes are on the crystal's structure and ground state.", "Another structure of this formula, one built by analogy in space group P6_3/mmc, lies 38 meV per atom below the crystal."]}, "run_times": {"this_property": ["r²SCAN single point with independent-particle optics (4 atoms, 968 k-points, 31 empty bands): 26 min on 4 vCPUs (AMD EPYC)."]}}